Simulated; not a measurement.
{"material": "I4/mcm Fe₂B(101) on I4/mmm Pt₂Si(112)", "family": "joints between two conductors", "design": {"substrate": "Pt2Si", "film": "Fe2B", "fit": 1}, "method": "One abrupt interface between two stoichiometric slabs in vacuum, at 0 K, with the film strained to the substrate. Indices are on the axes of each space group's standard setting. Each crystal was relaxed beforehand in r²SCAN+rVV10 in VASP. The learned potential PET-MAD ranked its faces and endings, and with D3 chose the arrangement, and but for magnetic metals and some other magnets set the film's thinning and inner displacements and each slab's far face, which DFT holds as they are. r²SCAN+rVV10 in our DFT code (PAW, 480 eV, dipole correction) relaxed up to 6 Å on each side of the interface, and the same atoms of each slab alone, for up to three pairs of endings. The values are those of the pair with the highest work of separation less the cost of its two cuts, which is the potential's less what the bare slabs gain in DFT.", "check_against_measurements": {"summary": "The works were compared with published values for 30 pairs. The 6 pairs of solid elements, whose values rest on estimated surface energies, were 0.27 J/m² off (root mean square), but the 24 of a metal on a carbide, nitride or boride, mostly measured as liquid drops and then raised by 28% (the median by which the solid metals' calculated surface energies exceed their liquids' measured surface tensions), were 1.3 J/m² too high on average, and their differences hardly beat predicting none (1.15 against 1.26 J/m²). The work functions of 41 faces, nearly all of elements, were 0.31 eV off, and 0.11 eV too low on average. Works between other compounds, and the distance, are unchecked. About a fifth of the library was added after this comparison: most of its magnets, ordered alloys and semimetals, every crystal of over 24 atoms, and those with Pr, Nd or a noble gas.", "properties": {"work of separation": {"bar": "missed, with an error in a change of 1.18 J/m², against a bar of 0.45 and 1.44 for predicting no change", "least_change_taken_as_resolved": "1.45 J/m²"}, "contact potential": {"bar": "missed, with an error in a change of 0.41 eV, against a bar of 0.30 and 0.82 for predicting no change", "least_change_taken_as_resolved": "0.45 eV"}}}, "warnings": ["Nothing tests how far the two crystals would react in time, or whether this interface could be grown. Other faces, endings or oxygen contents can give very different values."], "substrate": {"formula": "Pt2Si", "space_group": "I4/mmm", "lattice_lengths_A": [3.938, 3.938, 5.954], "face": "(112)", "cells_in_the_ending": 1, "outer_planes_before_relaxing": "Pt₂Si, Pt₂Si at 2.0 Å", "on_the_relaxed_bare_face": "each element's outermost atom lies at a depth of 0.0 Å for Si and 0.2 Å for Pt", "bare_work_function_eV": 5.35}, "film": {"formula": "Fe2B", "space_group": "I4/mcm", "lattice_lengths_A": [5.081, 5.081, 4.226], "face": "(101)", "cells_in_the_ending": 1, "outer_planes_before_relaxing": "FeB, Fe at 0.5 Å, FeB at 1.8 Å, Fe at 2.2 Å", "on_the_relaxed_bare_face": "each element's outermost atom lies at a depth of 0.0 Å for Fe and 0.4 Å for B", "note": "The lattice lengths are the unstrained crystal's, and the bare levels the strained film's.", "bare_work_function_eV": 4.21}, "fit": "4 cells of Fe₂B(101) on 3 of Pt₂Si(112), with [10-1] along [1-31], in 68.1 Å² and 138 atoms; the film is strained by +4.8% and −3.2% in the plane and −0.9% along its normal", "values": {"work_of_separation_J_per_m2": 3.44, "shortest_distance_across_A": 2.19, "contact_potential_eV": -1.14}, "standard_errors": {}, "definitions": {"work_of_separation_J_per_m2": "The energy to part the interface into two relaxed slabs, with the film still strained.", "shortest_distance_across_A": "The shortest distance between an atom of the substrate and one of the film.", "contact_potential_eV": "The film's work function less the substrate's, on the bare faces that join."}, "search": ["the learned potential PET-MAD, with D3's dispersion, relaxed 32 placings, and has a work of separation of 4.30 J/m² for this one", "Pt₂Si ends, before relaxing and in one cell of its face, in Pt₂Si, Pt₂Si at 2.0 Å", "Fe₂B ends, before relaxing and in one cell of its face, in FeB, Fe at 0.5 Å, FeB at 1.8 Å, Fe at 2.2 Å", "the potential has no spin, and was given Cr in place of Fe", "in the search, ferromagnetic Fe₂B kept its bulk's structure throughout"], "other_endings": [], "bonding": "shortest distance across 2.19 Å (B–Pt, the film's atom first); contacts within 1.17 times their covalent radii and 0.7 Å of both atoms' shortest: B–Pt 5.9 per nm² at 2.19–2.39 Å, Fe–Si 7.3 per nm² at 2.24–2.58 Å, B–Si 1.5 per nm² at 2.26 Å, Fe–Pt 23.5 per nm² at 2.51–3.11 Å", "structure": {"cell_A": [[4.076, 5.569, 0.0], [-8.153, 5.569, 0.0], [0.0, 0.0, 35.84]], "symbols": "Pt Pt Si Pt Pt Si Pt Pt Si Pt Pt Si Pt Pt Si Pt Pt Si Pt Pt Si Pt Pt Si Pt Pt Si Pt Pt Si Pt Pt Si Pt Pt Si Pt Pt Si Pt Pt Si Pt Pt Si Pt Pt Si Pt Pt Si Pt Pt Si Fe B Fe Fe B Fe Fe B Fe Fe B Fe Fe B Fe Fe B Fe Fe B Fe Fe B Fe Fe B Fe Fe B Fe Fe B Fe Fe B Fe Fe B Fe Fe B Fe Fe B Fe Fe B Fe Fe B Fe Fe B Fe Fe B Fe Fe B Fe Fe B Fe Fe B Fe Fe B Fe Fe B Fe Fe B Fe Fe B Fe Fe B Fe Fe B Fe", "substrate_atoms": 54, "positions_from_the_learned_potential_A": [[-3.7, 7.0, 6.99], [-3.7, 9.71, 6.99], [-1.66, 8.36, 6.88], [-5.75, 4.19, 8.95], [-1.67, 6.96, 8.95], [-3.71, 5.57, 8.88], [-3.74, 6.96, 10.94], [-3.74, 9.75, 10.94], [-1.71, 8.35, 10.94], [-5.77, 4.17, 12.91], [-1.73, 6.96, 12.99], [-3.77, 5.59, 12.98], [-3.82, 6.88, 15.09], [-3.75, 9.6, 14.77], [-1.74, 8.21, 15.09], [-5.94, 4.15, 16.95], [-1.98, 7.04, 17.41], [-3.88, 5.32, 17.07], [0.38, 1.43, 6.99], [0.38, 4.14, 6.99], [-5.74, 8.36, 6.88], [2.4, 4.19, 8.95], [-5.75, 6.96, 8.95], [-7.79, 5.57, 8.88], [0.33, 1.39, 10.94], [0.33, 4.18, 10.94], [-5.78, 8.35, 10.94], [2.32, 4.17, 12.96], [-5.77, 6.97, 12.97], [-7.82, 5.56, 12.9], [0.27, 1.48, 14.79], [0.34, 4.23, 15.04], [-5.82, 8.41, 15.13], [2.13, 4.1, 17.4], [-6.05, 6.88, 16.94], [-3.95, 11.05, 16.52], [0.38, 7.0, 6.99], [-3.7, 4.14, 6.99], [-1.66, 2.79, 6.88], [-1.67, 4.19, 8.95], [-1.67, 1.39, 8.95], [0.36, 5.57, 8.88], [0.33, 6.96, 10.94], [-3.74, 4.18, 10.94], [-1.71, 2.79, 10.94], [-1.72, 4.19, 12.96], [-1.75, 1.39, 12.91], [0.31, 5.56, 12.98], [0.32, 6.97, 15.0], [-3.85, 4.14, 14.93], [-1.76, 2.81, 14.94], [-1.78, 4.28, 16.84], [-1.63, 1.51, 17.03], [0.29, 5.84, 17.09], [-1.66, 2.11, 28.96], [0.24, 7.48, 28.69], [-3.3, 4.04, 28.43], [-1.14, 4.21, 27.35], [-0.6, 6.34, 27.08], [-2.77, 1.98, 26.82], [-3.33, 4.0, 25.74], [-1.43, 5.21, 25.47], [-0.89, 7.34, 25.21], [-2.8, 1.94, 24.13], [-2.26, 4.07, 23.86], [-4.44, 3.87, 23.6], [-0.92, 7.3, 22.52], [-3.1, 2.93, 22.25], [-2.56, 5.06, 21.99], [-4.47, 3.84, 20.91], [0.15, 7.36, 20.64], [-2.03, 2.99, 20.37], [-2.59, 5.02, 19.3], [-0.69, 6.22, 19.03], [-0.15, 8.35, 18.76], [-5.74, 4.89, 28.96], [-3.84, 10.27, 28.69], [0.77, 1.26, 28.43], [-5.21, 7.0, 27.35], [-4.67, 9.13, 27.08], [-6.85, 4.76, 26.82], [0.75, 1.22, 25.74], [-5.51, 7.99, 25.47], [3.18, 4.55, 25.21], [-6.88, 4.72, 24.13], [-6.34, 6.85, 23.86], [-0.36, 1.09, 23.6], [3.16, 4.51, 22.52], [-7.17, 5.71, 22.25], [1.52, 2.27, 21.99], [-0.39, 1.05, 20.91], [-3.93, 10.14, 20.64], [-6.11, 5.77, 20.37], [1.49, 2.24, 19.3], [-4.76, 9.0, 19.03], [3.93, 5.57, 18.76], [-1.66, 6.28, 28.96], [-3.84, 6.09, 28.69], [-3.3, 8.22, 28.43], [-1.14, 8.39, 27.35], [-4.67, 4.95, 27.08], [-2.77, 6.15, 26.82], [-3.33, 8.18, 25.74], [-5.51, 3.81, 25.47], [-4.97, 5.94, 25.21], [-2.8, 6.11, 24.13], [-2.26, 8.24, 23.86], [-4.44, 8.05, 23.6], [-5.0, 5.9, 22.52], [-3.1, 7.1, 22.25], [-2.56, 9.24, 21.99], [-4.47, 8.01, 20.91], [-3.93, 5.97, 20.64], [-2.03, 7.17, 20.37], [-2.59, 9.2, 19.3], [-4.76, 4.83, 19.03], [-4.23, 6.96, 18.76], [2.41, 3.5, 28.96], [0.24, 3.31, 28.69], [0.77, 5.44, 28.43], [2.94, 5.61, 27.35], [-0.6, 2.17, 27.08], [1.3, 3.37, 26.82], [0.75, 5.4, 25.74], [-1.43, 1.03, 25.47], [-0.89, 3.16, 25.21], [1.27, 3.33, 24.13], [1.81, 5.46, 23.86], [-0.36, 5.27, 23.6], [-0.92, 3.12, 22.52], [0.98, 4.32, 22.25], [1.52, 6.45, 21.99], [-0.39, 5.23, 20.91], [0.15, 3.18, 20.64], [2.05, 4.38, 20.37], [1.49, 6.41, 19.3], [-0.69, 2.04, 19.03], [-0.15, 4.17, 18.76]], "relaxed_positions_A": [[-3.7, 7.0, 6.99], [-3.7, 9.71, 6.99], [-1.66, 8.36, 6.88], [-5.75, 4.19, 8.95], [-1.67, 6.96, 8.95], [-3.71, 5.57, 8.88], [-3.74, 6.96, 10.94], [-3.74, 9.75, 10.94], [-1.71, 8.35, 10.94], [-5.76, 4.18, 12.91], [-1.71, 6.98, 13.0], [-3.75, 5.6, 12.96], [-3.78, 6.94, 15.03], [-3.72, 9.67, 14.82], [-1.72, 8.24, 15.14], [-5.9, 4.23, 17.0], [-1.92, 7.07, 17.4], [-3.87, 5.52, 17.03], [0.38, 1.43, 6.99], [0.38, 4.14, 6.99], [-5.74, 8.36, 6.88], [2.4, 4.19, 8.95], [-5.75, 6.96, 8.95], [-7.79, 5.57, 8.88], [0.33, 1.39, 10.94], [0.33, 4.18, 10.94], [-5.78, 8.35, 10.94], [2.35, 4.18, 12.97], [-5.77, 6.99, 12.98], [-7.81, 5.58, 12.9], [0.28, 1.46, 14.83], [0.34, 4.22, 15.04], [-5.79, 8.48, 15.13], [2.17, 4.12, 17.43], [-6.01, 6.95, 16.91], [-3.91, 11.06, 16.62], [0.38, 7.0, 6.99], [-3.7, 4.14, 6.99], [-1.66, 2.79, 6.88], [-1.67, 4.19, 8.95], [-1.67, 1.39, 8.95], [0.36, 5.57, 8.88], [0.33, 6.96, 10.94], [-3.74, 4.18, 10.94], [-1.71, 2.79, 10.94], [-1.71, 4.19, 12.97], [-1.75, 1.4, 12.92], [0.31, 5.57, 13.0], [0.33, 6.97, 15.04], [-3.85, 4.17, 14.92], [-1.76, 2.8, 14.97], [-1.81, 4.31, 16.82], [-1.61, 1.51, 17.08], [0.3, 5.74, 17.1], [-1.69, 2.08, 28.98], [0.21, 7.46, 28.71], [-3.32, 4.02, 28.45], [-1.16, 4.19, 27.37], [-0.62, 6.32, 27.1], [-2.8, 1.95, 26.84], [-3.35, 3.98, 25.76], [-1.45, 5.18, 25.49], [-0.92, 7.32, 25.23], [-2.82, 1.92, 24.15], [-2.29, 4.05, 23.88], [-4.49, 3.86, 23.61], [-0.91, 7.29, 22.49], [-3.09, 2.95, 22.31], [-2.61, 5.03, 21.97], [-4.5, 3.77, 20.86], [0.05, 7.27, 20.53], [-2.11, 2.95, 20.39], [-2.64, 5.01, 19.23], [-0.66, 6.28, 19.07], [0.16, 8.44, 18.59], [-5.76, 4.87, 28.98], [-3.86, 10.25, 28.71], [0.75, 1.24, 28.45], [-5.23, 6.98, 27.37], [-4.7, 9.11, 27.1], [-6.87, 4.74, 26.84], [0.72, 1.2, 25.76], [-5.53, 7.97, 25.49], [3.16, 4.53, 25.23], [-6.9, 4.7, 24.15], [-6.36, 6.83, 23.88], [-0.41, 1.07, 23.62], [3.15, 4.49, 22.52], [-7.16, 5.72, 22.31], [1.48, 2.25, 21.98], [-0.44, 1.01, 20.97], [-4.02, 10.06, 20.62], [-6.17, 5.72, 20.37], [1.42, 2.19, 19.26], [-4.78, 9.06, 19.15], [3.99, 5.61, 18.85], [-1.69, 6.26, 28.98], [-3.86, 6.07, 28.71], [-3.32, 8.2, 28.45], [-1.16, 8.37, 27.37], [-4.7, 4.93, 27.1], [-2.8, 6.13, 26.84], [-3.35, 8.16, 25.76], [-5.53, 3.79, 25.49], [-4.99, 5.92, 25.23], [-2.82, 6.09, 24.15], [-2.29, 8.22, 23.88], [-4.48, 8.03, 23.62], [-5.0, 5.89, 22.52], [-3.09, 7.11, 22.31], [-2.58, 9.21, 21.98], [-4.51, 7.96, 20.95], [-4.0, 5.88, 20.6], [-2.12, 7.11, 20.38], [-2.67, 9.12, 19.26], [-4.78, 4.82, 19.03], [-4.26, 7.0, 18.82], [2.39, 3.48, 28.98], [0.21, 3.29, 28.71], [0.75, 5.42, 28.45], [2.92, 5.59, 27.37], [-0.62, 2.15, 27.1], [1.28, 3.35, 26.84], [0.72, 5.38, 25.76], [-1.45, 1.01, 25.49], [-0.92, 3.14, 25.23], [1.25, 3.31, 24.15], [1.79, 5.44, 23.88], [-0.41, 5.26, 23.61], [-0.92, 3.11, 22.53], [0.98, 4.34, 22.32], [1.47, 6.44, 21.97], [-0.43, 5.18, 20.92], [0.05, 3.08, 20.62], [1.93, 4.32, 20.4], [1.45, 6.34, 19.29], [-0.75, 2.01, 19.11], [-0.26, 4.08, 18.8]], "largest_force_eV_per_A": 0.075}, "run_times": ["structure search with the learned potential PET-MAD and D3 (138 atoms): 127 s on 16 vCPUs (Intel Xeon).", "r²SCAN+rVV10 relaxation of a slab in our DFT code, 3 runs (54 to 138 atoms): 78 to 899 s each on 16 vCPUs (AMD EPYC, Intel Xeon).", "r²SCAN+rVV10 single point of a slab in our DFT code (138 atoms): 851 s on 60 vCPUs (Intel Xeon).", "r²SCAN+rVV10 single point of a slab in our DFT code, 2 runs (54 to 84 atoms): 115 to 414 s each on 16 vCPUs (Intel Xeon)."]}